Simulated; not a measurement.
{"formula": "Nb12PdGa3", "space_group": "Pmmm", "property": "Bader charges", "method": {"name": "r²SCAN, with Bader's analysis of the density", "program": "our DFT code", "known_error": "In our tests on over 100 crystals, our DFT code's and VASP's mean charges of an element differed by 0.01 e in the median, and by about 0.3 e at most, in perchlorates, where our DFT code's match a calculation with all the electrons."}, "notes": ["Sites are numbered by element in the order of the structure's list, and are given only where an element's atoms differ by 0.05 e or more.", "A Bader charge is not an oxidation state: in a salt it's usually smaller, and in an alloy it also counts how the atoms share the space.", "Our own script averages the atoms' charges, and gives any maximum of the density on a bond between two like atoms of a non-metal or metalloid to those atoms.", "Electrons between the atoms, as in an electride, count as an atom's unless the density has a maximum there."], "values": {"mean_charges_e": {"Nb": 0.35, "Pd": -1.53, "Ga": -0.9}, "charges_of_unlike_sites_e": {"Nb1": 0.41, "Nb2": 0.32, "Nb3": 0.38, "Nb4": 0.33, "Nb5": 0.34}, "mean_basin_volumes_Å3": {"Nb": 16.8, "Pd": 20.2, "Ga": 17.7}}, "structure": {"cell": {"a": 5.15, "b": 5.167, "c": 10.357}, "sites": [["Nb", "2m", 0, 0.2526, 0], ["Nb", "2n", 0, 0.2472, 0.5], ["Nb", "2s", 0.5, 0, 0.12], ["Nb", "2s", 0.5, 0, 0.3715], ["Nb", "4x", 0.2511, 0.5, 0.2505], ["Pd", "1f", 0.5, 0.5, 0], ["Ga", "1h", 0.5, 0.5, 0.5], ["Ga", "2q", 0, 0, 0.252]], "relaxed_in": "r²SCAN", "starting_structure": "a calculated one from the Alexandria database"}, "ground_state": {"method": "r²SCAN", "program": "our DFT code", "energy_above_hull_meV_per_atom": 39, "magnetic_order": "none"}, "run_times": {"this_property": ["Our DFT code, r²SCAN single point with Bader charges (16 atoms, 320 k-points): 22 s on 16 vCPUs (AMD EPYC)."]}}